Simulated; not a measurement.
{"formula": "ErNi2Al3", "space_group": "P6/mmm", "property": "relaxed structure and formation energy", "method": {"name": "r²SCAN", "program": "our DFT code", "known_error": "On compounds of trivalent lanthanides with 4f in the core in our tests, it missed measured volumes by 1.5% and five formation enthalpies by 0.1 eV per atom on average. Its competing phases and elements may have used one too. Put on one zero, their energies agreed within 0.13 meV per atom in nine of ten, but about one magnetic run in fifty ended in another state."}, "notes": ["A learned potential took the relaxation's first steps, and DFT finished it. No distortion of lower symmetry was looked for, except any that an order of spins or orbitals brings, so the crystal may be unstable against one.", "The hull is built from a list of measured and predicted phases of these elements, in the same method. Most of those were relaxed by a learned potential and then loosely by DFT, which in a few left the potential's cell as it was.", "The states at the Fermi level are averaged over about 0.1 eV.", "A label such as Er1 counts that element's sites, in the structure's order.", "The formation energy is relative to hcp Er (taken without spin, though weak 5d moments would lower it by about 20 meV per atom), ferromagnetic fcc Ni and fcc Al.", "The relaxed crystal is itself among the listed phases, one from the Materials Project.", "Er is calculated as trivalent, with its 4f electrons held in the core, so their moment and levels are left out. Its PAW file is pslibrary's, regenerated with an added f projector that was set by agreement with VASP.", "Holding 4f in the core leaves false steps in formation energy from one lanthanide to the next. The energy above the hull mostly cancels these steps. A frozen 4f shell overstates the lanthanides' contraction. In our r²SCAN tests against measured cells, insulators' volumes were typically 2% too large with Pr or Nd and 1 to 2% too small with Dy to Tm, against 0.5% too large with Y, La or Lu."], "values": {"formation_energy_eV_per_atom": -0.698, "energy_above_hull_meV_per_atom": 0, "band_gap_eV": 0.0, "states_at_fermi_level_per_eV_per_atom": 0.35, "unenhanced_sommerfeld_coefficient_mJ_per_K2_per_mol_of_atoms": 0.82, "density_g_per_cm3": 6.56, "volume_Å3_per_atom": 15.43, "magnetic_order_without_4f_moments": "none", "dimensions_of_bonding": 3, "is_polar": false, "nearest_neighbours_Å": {"Ni–Al": 2.47, "Er–Ni": 2.79}, "neighbours": {"Er1": "6 Ni at 2.79 Å and 12 Al at 3.34 Å", "Er2": "6 Ni at 3.10 Å and 12 Al (6 at 3.14 and 6 at 3.27 Å)", "Ni": "6 Al at 2.47 Å, 2 Ni at 2.79 Å and 3 Er (1 at 2.79 and 2 at 3.10 Å)", "Al1": "4 Ni at 2.47 Å, 4 Al at 2.71 Å and 4 Er at 3.27 Å", "Al2": "4 Ni at 2.47 Å, 4 Al (2 at 2.65 and 2 at 2.71 Å) and 4 Er (2 at 3.14 and 2 at 3.34 Å)"}, "lowest_mixture_of_other_formulas": [{"formula": "ErNiAl2", "space_group": "Cmcm", "share_of_atoms": 0.667, "formation_energy_eV_per_atom": -0.694, "structure_is_from": "the Materials Project"}, {"formula": "NiAl", "space_group": "Pm-3m", "share_of_atoms": 0.333, "formation_energy_eV_per_atom": -0.676, "structure_is_from": "the Materials Project"}], "energy_above_that_mixture_meV_per_atom": -9}, "structure": {"cell": {"a": 8.911, "c": 4.04}, "sites": [["Er", "1a", 0, 0, 0], ["Er", "2d", "1/3", "2/3", 0.5], ["Ni", "6l", 0.1807, 0.3614, 0], ["Al", "3f", 0.5, 0, 0], ["Al", "6k", 0.2979, 0, 0.5]], "relaxed_in": "r²SCAN", "before_relaxation": {"source": "a calculated one from the Materials Project", "space_group": "P6/mmm", "cell": {"a": 8.912, "c": 4.031}, "sites": [["Er", "1a", 0, 0, 0], ["Er", "2d", "1/3", "2/3", 0.5], ["Ni", "6l", 0.181, 0.362, 0], ["Al", "3f", 0.5, 0, 0], ["Al", "6k", 0.2973, 0, 0.5]]}}, "notes_on_the_results": {"notes": ["Another structure of this formula, in space group P6/mmm too but with its atoms arranged differently, lies 31 meV per atom above the crystal.", "No lower state came from starting with parallel spins."]}, "run_times": {"relaxation_and_ground_state": ["The learned potential PET-OMat, first guess at the structure, which DFT may not use (18 atoms): 9 s on 4 vCPUs (AMD EPYC).", "Our DFT code, r²SCAN single point, 5 runs (18 atoms): from 15 s (144 k-points, light settings) to 35 s (432 k-points) on 4 vCPUs (AMD EPYC), summing to 2.2 min.", "Our DFT code, r²SCAN relaxation, 2 runs (18 atoms): 10 s (225 k-points, 5 steps) and 17 s (432 k-points, 4 steps) on 16 vCPUs (AMD EPYC).", "Our DFT code, r²SCAN single point with band energies (18 atoms, 250 k-points, bands at 98 k-points): 19 s on 16 vCPUs (AMD EPYC).", "Together these used 22 vCPU-minutes."]}}